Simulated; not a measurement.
{"formula": "Ti3Co2Rh", "space_group": "P4/mmm", "property": "relaxed structure and formation energy", "method": {"name": "r²SCAN", "program": "dft", "known_error": "On magnetic metals in our tests, it missed measured formation enthalpies by 0.08 eV per atom and volumes by 2% on average. Its competing phases and elements may have used any of our builds. Put on one zero, their energies agreed within 0.13 meV per atom in nine of ten, but about one magnetic run in fifty ended in another state."}, "notes": ["A learned potential took the relaxation's first steps, and DFT finished it. No distortion of lower symmetry was looked for, except any that an order of spins or orbitals brings, so the crystal may be unstable against one.", "The hull is built from a list of measured and predicted phases of these elements, in the same method. Most of those were relaxed by a learned potential and then loosely by DFT, which in a few left the potential's cell as it was.", "In our tests the cohesive energies of 22 transition metals missed by 0.4 eV per atom on average, and a compound carries its elements' errors in proportion.", "The states at the Fermi level are averaged over about 0.1 eV.", "A label such as Ti1 counts that element's sites, in the structure's order.", "The formation energy is relative to ω-Ti (lower in r²SCAN than its usual form), ferromagnetic fcc Co (lower in r²SCAN than its usual form) and fcc Rh.", "Our list of phases has no other structure of this formula, so none was compared.", "r²SCAN puts the magnetic metals Cr, Fe and Co too low in energy beside many of their compounds, so one that has been made can seem unstable, most of all where that element is among its competing phases. In our tests, the formation energies of CoSb, Co₂P, Zr₂Co, HfCo₂, FeGe, FeSi and Cr₃Si lay about 0.1 to 0.2 eV per atom above measured ones, but those of Pt's alloys with Cr or Fe (CrPt₃, FePt, FePt₃ and Fe₃Pt) lay about as far below.", "r²SCAN can give a metal moments that are too large, or that the real one lacks, and can choose the wrong order."], "structure": {"cell": {"a": 3.019, "c": 9.1}, "sites": [["Ti", "1a", 0, 0, 0], ["Ti", "2g", 0, 0, 0.3238], ["Co", "2h", 0.5, 0.5, 0.1655], ["Rh", "1d", 0.5, 0.5, 0.5]], "relaxed_in": "r²SCAN", "before_relaxation": {"source": "a calculated one from the Alexandria database", "space_group": "P4/mmm", "cell": {"a": 2.963, "c": 9.372}, "sites": [["Ti", "1a", 0, 0, 0], ["Ti", "2g", 0, 0, 0.3187], ["Co", "2h", 0.5, 0.5, 0.1604], ["Rh", "1d", 0.5, 0.5, 0.5]]}}, "values": {"formation_energy_eV_per_atom": -0.544, "energy_above_hull_meV_per_atom": 0, "cohesive_energy_eV_per_atom": 5.37, "band_gap_eV": 0.0, "states_at_fermi_level_per_eV_per_atom": 0.72, "unenhanced_sommerfeld_coefficient_mJ_per_K2_per_mol_of_atoms": 1.69, "density_g_per_cm3": 7.29, "volume_Å3_per_atom": 13.83, "magnetic_order": "ferromagnetic", "kind_of_order_is_decided_in_this_method": true, "net_moment_μB_per_formula_unit": 2.47, "dimensions_of_bonding": 3, "is_polar": false, "nearest_neighbours_Å": {"Ti–Co": 2.58, "Ti–Rh": 2.67}, "neighbours": {"Ti1": "8 Co at 2.61 Å and 6 Ti (2 at 2.95 and 4 at 3.02 Å)", "Ti2": "4 Co at 2.58 Å, 4 Rh at 2.67 Å and 6 Ti (1 at 2.95, 4 at 3.02 and 1 at 3.21 Å)", "Co": "8 Ti (4 at 2.58 and 4 at 2.61 Å), 5 Co (1 at 3.01 and 4 at 3.02 Å) and 1 Rh at 3.04 Å", "Rh": "8 Ti at 2.67 Å, 4 Rh at 3.02 Å and 2 Co at 3.04 Å"}, "lowest_mixture_of_other_formulas": [{"formula": "TiCo", "space_group": "Pm-3m", "share_of_atoms": 0.667, "formation_energy_eV_per_atom": -0.408, "structure_is_from": "the Materials Project"}, {"formula": "TiRh", "space_group": "Cmcm", "share_of_atoms": 0.333, "formation_energy_eV_per_atom": -0.814, "structure_is_by_analogy": true}], "energy_above_that_mixture_meV_per_atom": 0}, "run_times": {"relaxation_and_ground_state": ["The learned potential PET-OMat, first guess at the structure, which DFT may not use (6 atoms): 9 s on 4 vCPUs (AMD EPYC).", "r²SCAN single point, 16 runs: from 7 s (6 atoms, 486 k-points, light settings) to 28 s (12 atoms, 324 k-points, spin-polarised, light settings) on 4 vCPUs (AMD EPYC), summing to 4.6 min.", "r²SCAN single point, 7 runs (spin-polarised): from 9 s (12 atoms, 400 k-points, light settings) to 2.5 min (24 atoms, 256 k-points) on 16 vCPUs (AMD EPYC), summing to 4.1 min.", "r²SCAN relaxation, 6 runs (spin-polarised): from 10 s (6 atoms, 486 k-points, 5 steps) to 32 s (24 atoms, 108 k-points, 5 steps) on 16 vCPUs (AMD EPYC), summing to 1.9 min.", "r²SCAN single point with band energies (6 atoms, 1,024 k-points, bands at 234 k-points, spin-polarised): 13 s on 16 vCPUs (AMD EPYC).", "Together these used 2.0 vCPU-hours."]}}